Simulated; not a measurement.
{"formula": "Ba4AuI2Br", "space_group": "P2/m", "property": "relaxed structure and formation energy", "method": {"name": "r²SCAN+rVV10", "program": "dft"}, "notes": ["A learned potential took the relaxation's first steps, and DFT finished it. No distortion of lower symmetry was looked for, except any that an order of spins or orbitals brings, so the crystal may be unstable against one.", "The values with spin–orbit coupling rest on a further run, with no atom moved and the spins started along c. All the others leave it out.", "The hull is built from a list of measured and predicted phases of these elements, in the same method. Most of those were relaxed by a learned potential and then loosely by DFT, which in a few left the potential's cell as it was.", "In our tests the cohesive energies of 22 transition metals missed by 0.4 eV per atom on average, and a compound carries its elements' errors in proportion.", "The states at the Fermi level are averaged over about 0.1 eV.", "A label such as Ba1 counts that element's sites, in the structure's order.", "The formation energy is relative to bcc Ba, fcc Au, solid I₂ and solid Br₂.", "Our list of phases has no other structure of this formula, so none was compared.", "Without a U, r²SCAN+rVV10 can turn an insulating oxide or halide with moments into a metal.", "r²SCAN+rVV10 can give a metal moments that are too large, or that the real one lacks, and can choose the wrong order."], "structure": {"cell": {"a": 8.333, "b": 4.682, "c": 8.698, "beta": 107.68}, "sites": [["Ba", "2m", 0.246, 0, 0.7747], ["Ba", "2n", 0.226, 0.5, 0.216], ["Au", "1a", 0, 0, 0], ["I", "1f", 0, 0.5, 0.5], ["I", "1g", 0.5, 0, 0.5], ["Br", "1e", 0.5, 0.5, 0]], "relaxed_in": "r²SCAN+rVV10", "before_relaxation": {"source": "a calculated one from the Alexandria database", "space_group": "P2/m", "cell": {"a": 8.568, "b": 4.686, "c": 8.961, "beta": 107.27}, "sites": [["Ba", "2m", 0.2492, 0, 0.7739], ["Ba", "2n", 0.2184, 0.5, 0.2102], ["Au", "1a", 0, 0, 0], ["I", "1f", 0, 0.5, 0.5], ["I", "1g", 0.5, 0, 0.5], ["Br", "1e", 0.5, 0.5, 0]]}}, "values": {"formation_energy_eV_per_atom": -1.465, "energy_above_hull_meV_per_atom": 28, "cohesive_energy_eV_per_atom": 3.6, "band_gap_eV": 0.0, "states_at_fermi_level_per_eV_per_atom": 0.53, "unenhanced_sommerfeld_coefficient_mJ_per_K2_per_mol_of_atoms": 1.24, "density_g_per_cm3": 5.55, "volume_Å3_per_atom": 40.42, "magnetic_order": "antiferromagnetic", "kind_of_order_is_decided_in_this_method": true, "net_moment_μB_per_formula_unit": 0.0, "formation_energy_with_spin_orbit_eV_per_atom": -1.462, "band_gap_with_spin_orbit_eV": 0.0, "states_at_fermi_level_with_spin_orbit_per_eV_per_atom": 0.55, "dimensions_of_bonding": 3, "is_polar": false, "nearest_neighbours_Å": {"Ba–Au": 3.23, "Ba–Br": 3.36, "Ba–I": 3.52}, "neighbours": {"Ba1": "1 Au at 3.24 Å, 2 Br at 3.36 Å and 3 I (2 at 3.52 and 1 at 3.64 Å)", "Ba2": "2 Au at 3.23 Å, 1 Br at 3.37 Å and 3 I (1 at 3.53 and 2 at 3.66 Å)", "Au": "6 Ba (4 at 3.23 and 2 at 3.24 Å) [octahedron, angles 87 to 93°]", "I1": "6 Ba (4 at 3.52 and 2 at 3.53 Å)", "I2": "6 Ba (2 at 3.64 and 4 at 3.66 Å)", "Br": "6 Ba (4 at 3.36 and 2 at 3.37 Å)"}, "lowest_mixture_of_other_formulas": [{"formula": "Ba2AuI", "space_group": "R-3m", "share_of_atoms": 0.5, "formation_energy_eV_per_atom": -1.208, "structure_is_from": "OQMD"}, {"formula": "BaIBr", "space_group": "Pnma", "share_of_atoms": 0.375, "formation_energy_eV_per_atom": -2.372, "structure_is_from": "the Materials Project"}, {"formula": "Ba", "share_of_atoms": 0.125}], "energy_above_that_mixture_meV_per_atom": 28}, "notes_on_the_results": {"notes": ["Through its 3 I and 2 Br, Ba1 shares edges with 8 Ba, and corners with 9 Ba (Ba–Br/I–Ba 81 to 180°). Through its 3 I and 1 Br, Ba2 shares edges with 5 Ba, and corners with 10 Ba (Ba–Br/I–Ba 80 to 180°). That count leaves out Au."], "on_the_method": {"known_error": "On compounds with a large volume per atom in our tests, it missed measured formation enthalpies by 0.06 eV per atom and volumes by 1.7% on average. Its competing phases and elements may have used any of our builds. Put on one zero, their energies agreed within 0.13 meV per atom in nine of ten, but about one magnetic run in fifty ended in another state."}}, "run_times": {"relaxation_and_ground_state": ["The learned potential PET-MAD, first guess at the structure, which DFT may not use (8 atoms): 12 s on 4 vCPUs (AMD EPYC).", "r²SCAN+rVV10 single point, 2 runs (8 atoms): 29 s (32 k-points, spin-polarised) and 30 s (96 k-points, light settings) on 4 vCPUs (Intel Xeon).", "r²SCAN+rVV10 single point, 9 runs (spin-polarised, light settings): from 11 s (8 atoms, 96 k-points) to 37 s (16 atoms, 60 k-points) on 16 vCPUs (Intel Xeon), summing to 3.4 min.", "r²SCAN+rVV10 relaxation, 4 runs (spin-polarised): from 42 s (8 atoms, 294 k-points, 4 steps) to 57 s (8 atoms, 120 k-points, 6 steps) on 16 vCPUs (Intel Xeon), summing to 3.2 min.", "r²SCAN+rVV10 single point with band energies (16 atoms, 135 k-points, bands at 116 k-points, spin-polarised): 2.4 min on 16 vCPUs (Intel Xeon).", "r²SCAN+rVV10 single point with density of states (16 atoms, 30 k-points, 240-point k-mesh for the density of states, spin-polarised): 69 s on 16 vCPUs (Intel Xeon).", "r²SCAN+rVV10+SOC single point with density of states (16 atoms, 30 k-points, 240-point k-mesh for the density of states): 3.5 min on 16 vCPUs (Intel Xeon).", "Together these used 3.7 vCPU-hours."]}}